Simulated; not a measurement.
{"formula": "LaNi5Ge3", "space_group": "Cmcm", "property": "electric field gradients and quadrupole couplings", "method": {"name": "r²SCAN", "program": "our DFT code", "known_error": "In our tests on 74 crystals, 83 quadrupole couplings of various elements lay typically 10% from the measured ones, and within 25% four times in five, though small ones can be far off."}, "notes": ["The gradients are for atoms at rest. Vzz is the tensor's principal value of largest size. A coupling is the size of eQVzz/h, for the isotope's tabulated quadrupole moment Q (Stone, IAEA, INDC(NDS)-0833, 2021). A site's number counts its element's sites in the structure's order."], "caution": "Some of these results are doubtful; see the notes after them.", "values": {"sites": {"La": {"Vzz_1e21_V_per_m2": 2.42, "asymmetry": 0.12, "Vzz_axis": "along a", "isotope": "139La", "quadrupole_coupling_size_MHz": 12.0, "highest_NQR_line_MHz": 2.58}, "Ni1": {"Vzz_1e21_V_per_m2": -2.81, "asymmetry": 0.25, "isotope": "61Ni", "quadrupole_coupling_size_MHz": 11.0, "highest_NQR_line_MHz": 5.56}, "Ni2": {"Vzz_1e21_V_per_m2": -1.45, "asymmetry": 0.44, "isotope": "61Ni", "quadrupole_coupling_size_MHz": 5.7, "highest_NQR_line_MHz": 2.94}, "Ni3": {"Vzz_1e21_V_per_m2": -2.93, "asymmetry": 0.31, "isotope": "61Ni", "quadrupole_coupling_size_MHz": 11.5, "highest_NQR_line_MHz": 5.83}, "Ge1": {"Vzz_1e21_V_per_m2": 5.38, "asymmetry": 0.84, "isotope": "73Ge", "quadrupole_coupling_size_MHz": 25.5, "highest_NQR_line_MHz": 4.0}, "Ge2": {"Vzz_1e21_V_per_m2": -2.97, "asymmetry": 0.12, "isotope": "73Ge", "quadrupole_coupling_size_MHz": 14.1, "highest_NQR_line_MHz": 2.34}}}, "structure": {"cell": {"a": 3.768, "b": 12.02, "c": 11.806}, "sites": [["La", "4c", 0, 0.1645, 0.25], ["Ni", "4a", 0, 0, 0], ["Ni", "8f", 0, 0.193, 0.5662], ["Ni", "8f", 0, 0.4506, 0.1447], ["Ge", "4c", 0, 0.8902, 0.25], ["Ge", "8f", 0, 0.3803, 0.5397]], "relaxed_in": "r²SCAN", "starting_structure": "a calculated one from the Alexandria database"}, "ground_state": {"method": "r²SCAN", "program": "our DFT code", "energy_above_hull_meV_per_atom": 0, "magnetic_order": "none"}, "notes_on_the_results": {"notes": ["The gradient at Ni1, Ni2 and Ni3 is less sure than the known error says. In our repeats of gradients over 0.3 × 10²¹ V/m² that passed our other checks, our DFT code's and VASP's sizes differed by over a quarter at 17 of 48 sites of Ni and 12 of 44 of Ir, against 4% of all others.", "At Ni1, Ni2, Ni3, Ge1 and Ge2, a coarser mesh of k-points may change the gradient by up to a quarter, or by 0.04 × 10²¹ V/m² where it is small.", "Where the asymmetry is near 1, Vzz's sign and axis say little.", "The remaining notes are on the crystal's structure and ground state.", "Learned potentials relaxed some other structures of this formula and put them higher, and DFT didn't calculate them, so one may still be lower."]}, "run_times": {"this_property": ["Our DFT code, r²SCAN single point with electric field gradients, 2 runs (18 atoms): 66 s (324 k-points) and 76 s (768 k-points) on 16 vCPUs (Intel Xeon)."]}}